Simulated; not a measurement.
{"formula": "V2Ni8Pd", "space_group": "P-1", "property": "electric field gradients and quadrupole couplings", "method": {"name": "r²SCAN", "program": "our DFT code", "known_error": "In our tests on 74 crystals, 83 quadrupole couplings of various elements lay typically 10% from the measured ones, and within 25% four times in five, though small ones can be far off."}, "notes": ["The gradients are for atoms at rest. Vzz is the tensor's principal value of largest size. A coupling is the size of eQVzz/h, for the isotope's tabulated quadrupole moment Q (Stone, IAEA, INDC(NDS)-0833, 2021). A site's number counts its element's sites in the structure's order.", "The gradient at Pd is what is left of large parts that cancel. In our repeats of gradients over 0.3 × 10²¹ V/m² that passed our other checks, our DFT code's and VASP's sizes differed by over a quarter at 3 of 36 sites of Pd and 12 of 55 of Pt.", "The gradient at Ni1, Ni2, Ni3 and Ni4 is less sure than the known error says. In our repeats of gradients over 0.3 × 10²¹ V/m² that passed our other checks, our DFT code's and VASP's sizes differed by over a quarter at 17 of 48 sites of Ni and 12 of 44 of Ir, against 4% of all others."], "caution": "Some of these results are doubtful; see the notes after them.", "structure": {"cell": {"a": 4.327, "b": 5.641, "c": 5.654, "alpha": 107.36, "beta": 105.23, "gamma": 98.19}, "sites": [["V", "2i", 0.1071, 0.7973, 0.3658], ["Ni", "2i", 0.192, 0.6316, 0.7267], ["Ni", "2i", 0.2751, 0.4599, 0.094], ["Ni", "2i", 0.3558, 0.2709, 0.4553], ["Ni", "2i", 0.4462, 0.0906, 0.8045], ["Pd", "1a", 0, 0, 0]], "relaxed_in": "r²SCAN", "starting_structure": "a calculated one from the Alexandria database"}, "values": {"sites": {"V": {"Vzz_1e21_V_per_m2": -0.64, "asymmetry": 0.46, "Vzz_axis": "at 81° to its shortest bond (to Ni)", "isotope": "51V", "quadrupole_coupling_size_MHz": 0.802, "highest_NQR_line_MHz": 0.168}, "Ni1": {"Vzz_1e21_V_per_m2": 3.07, "asymmetry": 0.35, "isotope": "61Ni", "quadrupole_coupling_size_MHz": 12.0, "highest_NQR_line_MHz": 6.14}, "Ni2": {"Vzz_1e21_V_per_m2": 3.25, "asymmetry": 0.47, "isotope": "61Ni", "quadrupole_coupling_size_MHz": 12.7, "highest_NQR_line_MHz": 6.59}, "Ni3": {"Vzz_1e21_V_per_m2": 2.23, "asymmetry": 0.94, "isotope": "61Ni", "quadrupole_coupling_size_MHz": 8.75, "highest_NQR_line_MHz": 4.97}, "Ni4": {"Vzz_1e21_V_per_m2": 2.53, "asymmetry": 0.59, "isotope": "61Ni", "quadrupole_coupling_size_MHz": 9.91, "highest_NQR_line_MHz": 5.24}, "Pd": {"Vzz_1e21_V_per_m2": 7.05, "asymmetry": 0.45, "isotope": "105Pd", "quadrupole_coupling_size_MHz": 112, "highest_NQR_line_MHz": 32.5}}}, "ground_state": {"method": "r²SCAN", "program": "our DFT code", "energy_above_hull_meV_per_atom": 77, "magnetic_order": "none"}, "notes_on_the_results": {"notes": ["By Löwdin's projections, V's d orbitals hold 3.95 electrons, and dxy + dx²−y² − (dxz + dyz)/2 − dz² is +0.01, with z along the axis of Vzz. These counts move charge from anions to cations, so they compare only between sites with like neighbours, and to about 0.03 electron. A positive imbalance makes Vzz more positive, but uneven p orbitals, which aren't counted, often outweigh it.", "At Ni1, Ni2, Ni3, Ni4 and Pd, a coarser mesh of k-points may change the gradient by up to a quarter, or by 0.04 × 10²¹ V/m² where it is small.", "Where the asymmetry is near 1, Vzz's sign and axis say little."]}, "run_times": {"this_property": ["Our DFT code, r²SCAN single point with electric field gradients, 2 runs (11 atoms): 34 s (768 k-points) and 83 s (1,650 k-points) on 16 vCPUs (AMD EPYC).", "Our DFT code, r²SCAN single point (11 atoms, 768 k-points): 44 s on 16 vCPUs (AMD EPYC).", "Together these used 43 vCPU-minutes."]}}